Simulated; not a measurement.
{"formula": "K2CeI2Cl4", "space_group": "C2/m", "property": "Bader charges", "method": {"name": "r²SCAN+rVV10, with Bader's analysis of the density", "program": "our DFT code", "known_error": "In our tests on over 100 crystals, our DFT code's and VASP's mean charges of an element differed by 0.01 e in the median, and by about 0.3 e at most, in perchlorates, where our DFT code's match a calculation with all the electrons."}, "notes": ["A Bader charge is not an oxidation state: in a salt it's usually smaller, and in an alloy it also counts how the atoms share the space.", "Our own script averages the atoms' charges, and gives any maximum of the density on a bond between two like atoms of a non-metal or metalloid to those atoms.", "The values leave out spin–orbit coupling.", "The remaining notes are on the crystal's structure and ground state.", "The gap of a halide in r²SCAN+rVV10 is typically 25 to 35% too narrow, by our tests.", "With spin–orbit coupling a gap in r²SCAN+rVV10 is usually too narrow, so it needn't be nearer the real one than the gap without."], "values": {"mean_charges_e": {"K": 0.87, "Ce": 2.08, "I": -0.55, "Cl": -0.68}, "mean_basin_volumes_Å3": {"K": 22.8, "Ce": 18.3, "I": 51.6, "Cl": 34.9}}, "structure": {"cell": {"a": 13.233, "b": 7.354, "c": 7.836, "beta": 125.05}, "sites": [["K", "4i", 0.2444, 0, 0.7949], ["Ce", "2a", 0, 0, 0], ["I", "4i", 0.2671, 0, 0.3669], ["Cl", "8j", 0.0559, 0.248, 0.8262]], "relaxed_in": "r²SCAN+rVV10", "starting_structure": "a calculated one, made by putting other elements into a structure from the Materials Project or the Crystallography Open Database and relaxing it with the learned potential PET-OMat"}, "ground_state": {"method": "r²SCAN+rVV10", "program": "our DFT code", "energy_above_hull_meV_per_atom": 93, "magnetic_order": "none"}, "run_times": {"this_property": ["Our DFT code, r²SCAN+rVV10 single point with Bader charges (9 atoms, 5×5×5 k-mesh): 67 s on 4 vCPUs (Intel Xeon)."]}}